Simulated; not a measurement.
{"formula": "Cu2Nb8O21", "space_group": "C2/m", "property": "large polarons", "method": {"name": "r²SCAN, by Fröhlich's model and Feynman's solution of it, from the band masses, the Born charges and the vibrations at Γ", "program": "dft", "known_error": "In our tests on six simple semiconductors and halides, the electrons' coupling lay within 20% of the value that follows from measurements in five (listed by Devreese, arXiv:cond-mat/0004497) and was half of it in CuCl (whose measured phonon we took from memory), and holes, edges of d or f bands and compounds of Pb, Bi or Po weren't tested."}, "notes": ["Masses are in electron masses, at the polar phonons' energy from each band edge, and α is the Fröhlich coupling. The model leaves out short-range forces, which can trap a carrier whatever its α.", "Here k is in the reciprocal vectors of the cell that is given.", "The remaining notes are on the crystal's structure and ground state.", "r²SCAN binds monovalent Cu in oxides too weakly against divalent Cu and the metal, by about 0.1 eV for each Cu atom in our test against measurement. So it makes Cu₂O unstable against CuO and Cu, though the real one is stable.", "r²SCAN puts Cu's and Ag's filled d levels too high, so such a compound's gap is typically 0.8 to 1.5 eV too narrow, and can close."], "caution": "Some of these results are doubtful; see the notes after them.", "values": {"electron_frohlich_coupling": 2.17, "electron_polaron_binding_meV": 158, "electron_polaron_mass_m_e": 3.6, "hole_frohlich_coupling": null, "hole_polaron_binding_meV": null, "hole_polaron_mass_m_e": null, "mean_longitudinal_polar_phonon_meV": 71}, "structure": {"cell": {"a": 10.574, "b": 6.433, "c": 10.192, "beta": 100.25}, "sites": [["Cu", "4g", 0, 0.2497, 0], ["Nb", "4i", 0.0015, 0, 0.6857], ["Nb", "4i", 0.2445, 0, 0.9353], ["Nb", "4i", 0.3008, 0, 0.2725], ["Nb", "4i", 0.3797, 0, 0.666], ["O", "2c", 0, 0, 0.5], ["O", "4i", 0.0508, 0, 0.8899], ["O", "4i", 0.2028, 0, 0.7248], ["O", "4i", 0.3368, 0, 0.4898], ["O", "4i", 0.4119, 0, 0.8909], ["O", "8j", 0.0461, 0.3144, 0.688], ["O", "8j", 0.1579, 0.1838, 0.3129], ["O", "8j", 0.2297, 0.3197, 0.8927]], "relaxed_in": "r²SCAN", "starting_structure": "a measured one from the Crystallography Open Database"}, "ground_state": {"method": "r²SCAN", "program": "dft", "energy_above_hull_meV_per_atom": 12, "magnetic_order": "none"}, "notes_on_the_results": {"notes": ["ε∞ is 7.42 and ε₀ is 32.0, and 1/ε∞ − 1/ε₀, as a mean over directions, is 0.104. The longitudinal polar modes that screen most lie between 40 and 115 meV.", "Electrons, at a point near k = (0.96, 0.27, −0.49): the conductivity mass is 2.2, and α uses ⟨√m⟩² = 2.1. Summed over the polar modes, α is 2.17, and with a mean phonon of 71 meV the length √(ħ/2mω) is 5.0 Å. The polaron is bound by 158 meV, and its mass is 3.6. With the band's anisotropy, the coupling adds to the polaron's mass, to first order, as α = 2.44 would in a round band. By direction and band, the masses run from about 1.2 to 4.6 or more, so one mass stands for them only roughly. So heavy a carrier, with so short a length, may really be a small polaron, which this model doesn't describe. Another valley at the zone-boundary point k = (1, 0, 0), 0.15 eV further from the gap, is left out.", "Holes, at the zone-boundary point k = (1, 0, 0): the conductivity mass is 7.3, and α uses ⟨√m⟩² = 9.2. Summed over the polar modes, α is 4.51, and with a mean phonon of 71 meV the length √(ħ/2mω) is 2.4 Å. The polaron is bound by 341 meV, and its mass is 33. With the band's anisotropy, the coupling adds to the polaron's mass, to first order, as α = 6.13 would in a round band. By direction and band, the masses run from about 2.5 to 41 or more, so one mass stands for them only roughly. The polaron's binding and mass are unsure, and α is rough, since the length is too short for a model that treats the crystal as a continuum. Many carriers would lie further from the edge than the band was followed, so the conductivity mass and the polaron's mass are rough. None of these numbers for the holes counts as a value, since in some directions their band turns back short of the energy at which its mass is fitted, so that the fitted masses jump from one direction to the next, and since in r²SCAN another valley at the zone-boundary point k = (0, 0, 0.5), or a flat stretch of the band, lies within 0.05 eV of their edge, and the model leaves that out.", "Each band within 0.12 eV of an edge is calculated out to 0.4 Å⁻¹ from it, and interpolated smoothly between the calculated directions. The conductivity mass is from the carriers' mean squared speed in those bands, by Boltzmann's weights. Their kT is set to two fifths of the phonons' energy, so that a parabolic band's current would be carried at that energy.", "For the coupling and the range of masses, a band is taken as a parabola in each direction, which understates α and the polaron's mass where it flattens further out. Where it doesn't reach the phonons' energy, the parabola is fitted where it comes nearest to that, and is rough. In the coupling, a split-off band counts by its Boltzmann factor at 300 K, or is left out if it's over 0.04 eV away and flat in some direction. A polaron's mass is the conductivity mass times the factor that Feynman's whole solution gives for the ellipsoid that best fits its band.", "With so narrow a calculated gap, ε∞ and a light band's mass can be far off, and the polarons' values with them."]}, "run_times": {"this_property": ["r²SCAN DFPT Γ-point phonons, permittivity and Born charges with their ground state (31 atoms, 64 k-points, 128-point k-mesh for the field's response in a reduced basis): 2.5 h on 16 vCPUs (Intel Xeon).", "r²SCAN single point with band energies, 5 runs (31 atoms, 30 k-points): from 9 s (bands at 16 k-points) to 53 s (bands at 393 k-points) on 16 vCPUs (AMD EPYC), summing to 1.8 min.", "r²SCAN single point with band energies, 4 runs (31 atoms, 30 k-points): from 11 s (bands at 1 k-point) to 13 s (bands at 5 k-points) on 4 vCPUs (AMD EPYC), summing to 49 s.", "Together these used 40 vCPU-hours."]}}